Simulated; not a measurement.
{"formula": "CuMoO4", "space_group": "P-1", "property": "altermagnetism and spin splitting", "method": {"name": "r²SCAN+U (U = 3 eV on Cu and 2.7 eV on Mo)", "program": "dft", "known_error": "Its classing of a given order agreed with a second analysis for all 137 antiferromagnets in our tests, so it is as sure as the calculated order and structure."}, "notes": ["The remaining notes are on the crystal's structure and ground state.", "A crystal with this formula and space group has been made, but this one began from another, predicted structure, and needn't have the same arrangement of atoms.", "In our tests on ten oxides and oxychlorides of divalent Cu, the gap in r²SCAN with a U missed measured ones by 0.4 eV on average, and was from 1.0 too narrow to 0.4 too wide.", "r²SCAN+U can choose the wrong magnetic order, or give one to a crystal that really has none."], "structure": {"cell": {"a": 6.336, "b": 7.101, "c": 7.418, "alpha": 73.9, "beta": 72.89, "gamma": 85.21}, "sites": [["Cu", "2i", 0.1836, 0.1872, 0.1614], ["Cu", "2i", 0.1899, 0.8029, 0.5005], ["Mo", "2i", 0.2178, 0.2311, 0.6402], ["Mo", "2i", 0.2199, 0.7721, 0.9952], ["O", "2i", 0.1334, 0.1856, 0.4329], ["O", "2i", 0.142, 0.8606, 0.7548], ["O", "2i", 0.1439, 0.8101, 0.2475], ["O", "2i", 0.1435, 0.157, 0.9205], ["O", "2i", 0.2065, 0.5241, 0.0434], ["O", "2i", 0.2148, 0.4802, 0.5914], ["O", "2i", 0.5001, 0.1723, 0.088], ["O", "2i", 0.5034, 0.8308, 0.419]], "relaxed_in": "r²SCAN+U (U = 3 eV on Cu and 2.7 eV on Mo)", "starting_structure": "a calculated one from the Open Quantum Materials Database"}, "values": {"is_altermagnet": false, "largest_spin_moment_within_a_sphere_μB": 0.72}, "ground_state": {"method": "r²SCAN+U", "program": "dft", "energy_above_hull_meV_per_atom": 17, "magnetic_order": "antiferromagnetic"}, "notes_on_the_results": {"notes": ["In the calculated order, spins are parallel out to 2.91 Å, and opposed in all of the Cu1–Cu2 pairs at 3.16 Å and in all of the Cu2–Cu2 pairs at 3.54 Å. An element's sites are numbered as they come in the structure. The real crystal's pattern can be another.", "It isn't an altermagnet, since a translation takes one spin's atoms to the other's, which makes the two spins' bands the same at every k-point. None of the orders that were searched is one.", "The remaining notes are on the crystal's structure and ground state.", "The crystal lies 17 meV per atom above another structure of this formula, a measured one (COD 1535336) in space group P-1 too but with its atoms arranged differently."]}}